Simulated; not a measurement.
{"formula": "C11H10Cl2CuIN2S2", "space_group": "P-1", "property": "surface energy and band edges", "of": {"face": "(1 -1 0)", "termination": "H, with HI at 0.31 Å beneath it as cut"}, "method": {"name": "r²SCAN+rVV10 on a slab, with HSE06 for the band edges that are marked so", "program": "dft", "known_error": "In our tests on ten faces, ionisation energies were on average 0.4 eV off in HSE06 and 0.8 in r²SCAN, and up to 1.1 and 1.7 too low (MgO), and seven faces' affinities 0.3 and 0.4 eV off on average, and up to 0.9 and 1.2; the surface energy is untested."}, "notes": ["Layers, chains or molecules can stay where the learned potential left them, with forces under the limit, so the outer atoms' moves are unsure.", "The cut breaks no bond between nearest neighbours.", "The slab is bare and stoichiometric. A learned potential (PET-OMat) chose its cut and starting positions, from which r²SCAN+rVV10 relaxed it, with its middle held. A reconstruction may have been missed.", "The values leave out spin–orbit coupling.", "The remaining notes are on the crystal's structure and ground state.", "r²SCAN binds monovalent Cu in halides too weakly against divalent Cu and the metal, by 0.3 to 0.5 eV for each Cu atom in our tests against measurement. So it makes the real CuCl, CuBr and CuI unstable, and halides with less Cu too stable.", "r²SCAN+rVV10 puts Cu's and Ag's filled d levels too high, so such a compound's gap is typically 0.6 to 1.1 eV too narrow, and can close."], "caution": "The crystal's structure or ground state is in some doubt; see the notes after the results.", "structure": {"cell": {"a": 8.244, "b": 10.109, "c": 10.441, "alpha": 112.62, "beta": 99.93, "gamma": 89.93}, "sites": [["N", "2i", 0.1934, 0.2211, 0.4446], ["N", "2i", 0.2495, 0.1976, 0.7404], ["H", "2i", 0.0419, 0.9686, 0.8096], ["H", "2i", 0.0539, 0.2823, 0.8367], ["H", "2i", 0.0705, 0.3953, 0.5522], ["H", "2i", 0.1423, 0.8089, 0.7236], ["H", "2i", 0.2033, 0.5656, 0.475], ["H", "2i", 0.2242, 0.4072, 0.075], ["H", "2i", 0.331, 0.0627, 0.3316], ["H", "2i", 0.3488, 0.7564, 0.1067], ["H", "2i", 0.4747, 0.2163, 0.2447], ["H", "2i", 0.4623, 0.126, 0.6642], ["Cu", "2i", 0.1101, 0.1064, 0.5448], ["C", "2i", 0.1202, 0.8868, 0.8238], ["C", "2i", 0.1598, 0.3599, 0.4827], ["C", "2i", 0.1869, 0.2761, 0.8543], ["C", "2i", 0.2336, 0.4543, 0.4399], ["C", "2i", 0.2822, 0.3453, 0.9871], ["C", "2i", 0.3056, 0.1749, 0.3609], ["C", "2i", 0.3498, 0.4044, 0.3524], ["C", "2i", 0.386, 0.2614, 0.3125], ["C", "2i", 0.4139, 0.1889, 0.758], ["C", "2i", 0.4521, 0.3345, 0.0048], ["C", "2i", 0.4805, 0.745, 0.1134], ["S", "2i", 0.4112, 0.5848, 0.8312], ["S", "2i", 0.4403, 0.5308, 0.3016], ["I", "2i", 0.1986, 0.8442, 0.4374], ["Cl", "2i", 0.0189, 0.7961, 0.9073], ["Cl", "2i", 0.3124, 0.9722, 0.9286]], "relaxed_in": "r²SCAN+rVV10", "starting_structure": "a measured one from the Crystallography Open Database", "slab": {"atoms": 174, "thickness_A": 19.0, "surface_cell": {"a": 10.44, "b": 13.05, "gamma": 66.0}}}, "values": {"surface_energy_J_per_m2": 0.098, "ionisation_energy_eV": 4.32, "electron_affinity_eV": 2.65, "ionisation_energy_hse06_eV": 5.16, "electron_affinity_hse06_eV": 2.3, "gap_at_face_eV": 1.67, "tensile_surface_stress_averaged_over_directions_N_per_m": 0.0, "outer_atoms_move_out_from_slab_middle_A": {"H": 0.01}}, "ground_state": {"method": "r²SCAN+rVV10", "program": "dft", "energy_above_hull_meV_per_atom": 289, "magnetic_order": "none"}, "notes_on_the_results": {"notes": ["The remaining notes are on the crystal's structure and ground state.", "The crystal's relaxation moved far from the starting structure.", "Its volume ends 6% smaller than in the measured structure from which it began. The calculation leaves out thermal and zero-point expansion."]}, "run_times": {"this_property": ["The learned potential PET-OMat, first guess at the structure, which DFT may not use (58 atoms): 30 s on 4 vCPUs (AMD EPYC).", "The learned potential PET-OMat, screening and relaxations of candidate slabs, 4 runs: from 6.5 min (at most 128 atoms, 1 face) to 14 min (at most 128 atoms, 11 faces) on 16 vCPUs, summing to 43 min.", "r²SCAN+rVV10 relaxation in a fixed cell, 10 runs (4 k-points, cell with vacuum): from 65 s (116 atoms, 10 steps) to 4.2 min (174 atoms, 16 steps) on 16 vCPUs (AMD EPYC), summing to 22 min.", "r²SCAN+rVV10 single point, 18 runs: from 13 s (58 atoms, 12 k-points) to 49 s (174 atoms, 6 k-points, cell with vacuum) on 16 vCPUs (AMD EPYC), summing to 9.4 min.", "r²SCAN+rVV10 single point with band energies, 7 runs: from 12 s (58 atoms, 12 k-points, bands at 1 k-point) to 2.2 min (174 atoms, 6 k-points, bands at 17 k-points, cell with vacuum) on 16 vCPUs (AMD EPYC), summing to 10 min.", "HSE06 single point with band energies (58 atoms, 12 k-points, bands at 4 k-points): 38 s on 32 vCPUs (AMD EPYC).", "HSE06 single point, 5 runs (116 atoms, cell with vacuum): from 90 s (2 k-points) to 3.0 min (4 k-points) on 16 vCPUs (AMD EPYC), summing to 11 min.", "Together these used 26 vCPU-hours.", "These runs were for 5 cuts of its faces together."]}}